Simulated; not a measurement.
{"formula": "WMnRh2", "space_group": "I4/mmm", "property": "orbital make-up of the electronic states", "method": {"name": "r²SCAN, with Löwdin's projections of the states", "program": "our DFT code", "known_error": "In our tests on 61 crystals, our DFT code and VASP agreed within 0.05 eV on a centre and 1 point on a share nine times in ten, but another choice of orbitals often changes a share by 10 to 60% of itself, and typically moves a centre by 0.1 eV, or by 0.3 for an early metal's d and 0.7 for a metal's p."}, "notes": ["Our DFT code projects the states on free atoms' orbitals, made orthogonal by Löwdin's method, and our own script averages over energy, so counts and shares are approximate.", "A shell's centre is the mean energy of the middle 80% of its filled states, over all its element's atoms, and its marks are the means around their 10% and 90% points. Its count includes its share of the bonds, so a formally empty shell has one too.", "Energies are from the Fermi level, and states are counted down to −12 eV, or −17 for W 5d. A shell may have gaps between its marks, so its centre is a mean and needn't be a level. Weight in a distant band can pull a mark far out, and the centre too.", "Densities of states are of both spins, and are converged to about 5%, except beside narrow peaks and in dips. Those at the Fermi level are averaged over about 0.1 eV, so beside a steep edge they take in its tail.", "The rest of the states lies in shells that aren't named, such as most elements' outer s, or in no orbital, as between the atoms. Most metals' empty p shells aren't projected on, so their neighbours' counts and shares take in part of that weight.", "These states are calculated without spin–orbit coupling, which would split W 5d.", "The remaining notes are on the crystal's structure and ground state.", "r²SCAN can give a metal moments that are too large, or that the real one lacks, and can choose the wrong order."], "values": {"filled_shells": {"W 5d": {"electrons_per_atom": 4.9, "centre_eV": -3.1, "lower_mark_eV": -5.4, "upper_mark_eV": -0.6}, "Mn 3d": {"electrons_per_atom": 5.6, "centre_eV": -2.79, "lower_mark_eV": -5.0, "upper_mark_eV": -0.8}, "Rh 4d": {"electrons_per_atom": 8.3, "centre_eV": -3.25, "lower_mark_eV": -5.3, "upper_mark_eV": -1.1}}, "states_at_the_fermi_level_per_eV_per_atom": 0.51, "mean_states_per_eV_per_atom_in_ranges_from_the_fermi_level": {"−1.5 to 0 eV": 0.93, "−0.3 to 0 eV": 0.56, "0 to 0.3 eV": 0.53, "0 to 1.5 eV": 0.77}, "shares_at_the_fermi_level_percent": {"W 5d": 29, "Rh 4d": 29, "Mn 3d": 24, "the rest": 18}, "states_at_the_fermi_level_per_eV_per_atom_of_its_element": {"W 5d": 0.6, "Mn 3d": 0.5, "Rh 4d": 0.29}}, "structure": {"cell": {"a": 3.907, "c": 7.39}, "sites": [["W", "2a", 0, 0, 0], ["Mn", "2b", 0, 0, 0.5], ["Rh", "4d", 0, 0.5, 0.25]], "relaxed_in": "r²SCAN", "starting_structure": "a calculated one from the Alexandria database"}, "ground_state": {"method": "r²SCAN", "program": "our DFT code", "energy_above_hull_meV_per_atom": 70, "magnetic_order": "antiferromagnetic"}, "notes_on_the_results": {"notes": ["Within 1.5 eV of the Fermi level the density of states, per eV and atom and averaged over about 0.1 eV, is highest (1.24) at the lower end of that range. Within 1.5 eV of the Fermi level it is lowest (0.42) at +0.35 eV."]}, "run_times": {"this_property": ["Our DFT code, r²SCAN single point with density of states (16 atoms, 7×7×7 k-mesh, 13×13×13 k-mesh for the density of states, spin-polarised): 99 s on 16 vCPUs (Intel Xeon)."]}}